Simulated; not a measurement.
{"formula": "Hf3AlN", "space_group": "Cmcm", "property": "surface energy and work function", "of": {"face": "(0 0 1)", "terminations": ["HfAl, with Hf at 1.84 Å beneath it as cut", "Hf, with N at 0.37 Å beneath it as cut"]}, "method": {"name": "r²SCAN on a slab", "program": "dft", "known_error": "In our r²SCAN tests, work functions were 0.2 eV too low on average and up to 0.7 (37 faces of 16 crystals), and five elements' mean surface energies within 21% of measurement; compounds' are untested."}, "notes": ["The surface stress is rough: in our test on one face of a metal, it went from 0.8 to 1.9 N/m with the mesh and the thickness.", "The cut breaks 26.6 Hf–Hf (3.15 to 3.68 Å), 16.0 Hf–Al (2.85 to 2.91 Å) and 5.3 Hf–N (2.27 Å) bonds per nm², for the two new faces together.", "The slab's two sides differ, so its energy and stress are their means, and any pair of numbers is in the order of the terminations.", "The slab is bare and stoichiometric. A learned potential (PET-OMat) chose its cut and starting positions, from which r²SCAN relaxed it, with its middle held. A reconstruction may have been missed, and no other thickness was tried.", "The values leave out spin–orbit coupling."], "structure": {"cell": {"a": 3.308, "b": 11.345, "c": 8.856}, "sites": [["Hf", "4c", 0, 0.0434, 0.25], ["Hf", "8f", 0, 0.3714, 0.0421], ["Al", "4c", 0, 0.7468, 0.25], ["N", "4a", 0, 0, 0]], "relaxed_in": "r²SCAN", "starting_structure": "a calculated one from the Materials Project", "slab": {"atoms": 20, "thickness_A": 17.7, "surface_cell": {"a": 3.31, "b": 5.91, "gamma": 73.7}}}, "values": {"mean_surface_energy_J_per_m2": 2.11, "work_function_eV": [3.93, 3.6], "mean_tensile_surface_stress_averaged_over_directions_N_per_m": 3.2, "outer_atoms_move_out_from_slab_middle_A": [{"Hf": -0.12, "Al": 0.12}, {"Hf": -0.09}]}, "ground_state": {"method": "r²SCAN", "program": "dft", "energy_above_hull_meV_per_atom": 0, "magnetic_order": "none"}, "run_times": {"this_property": ["The learned potential PET-OMat, first guess at the structure, which DFT may not use (10 atoms): 9 s on 4 vCPUs (AMD EPYC).", "The learned potential PET-OMat, screening and relaxations of candidate slabs, 3 runs (at most 112 atoms): from 38 s (1 face) to 2.5 min (14 faces) on 16 vCPUs, summing to 3.8 min.", "r²SCAN relaxation in a fixed cell, 4 runs (cell with vacuum): from 34 s (30 atoms, 55 k-points, 4 steps) to 94 s (20 atoms, 121 k-points, 6 steps) on 16 vCPUs (AMD EPYC), summing to 4.2 min.", "r²SCAN single point, 7 runs: from 30 s (10 atoms, 1,512 k-points) to 1.8 min (20 atoms, 170 k-points, cell with vacuum) on 16 vCPUs (AMD EPYC), summing to 6.5 min.", "Together these used 3.9 vCPU-hours.", "These runs were for 4 cuts of its faces together."]}}